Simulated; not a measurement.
{"series": "The residual resistivity of carbides with F on sites of C, about 12 for each 100 of all the crystal's sites", "what_changes": "the host", "about": "These values are gathered from the members' own records, and the series may have further members that aren't given here. A pair of members is compared in the methods that have both. The methods disagree on it if two put it in opposite orders, each by more than any stated margin, and it's otherwise too close to tell if one is within that margin. Signs are counted likewise. A percentage is null where the mean size is within the margin. Agreement between methods doesn't show that they're right.", "quantities": [{"quantity": "the residual resistivity, in µΩ·cm", "methods_and_checks": ["The Kubo–Greenwood formula on plane-wave DFT in VASP, with our own extrapolation from an added scattering rate η to none, in three random supercells of about 200 sites, with their atoms at rest after relaxations by a learned potential and then PBEsol. The cells' scatter leaves a value unsure by several per cent or more, in all the methods alike, so close members' order is unsure. We didn't calculate whether a crystal would hold so much disorder. We compared about 680 of our results with about 3 defects for each 100 sites, in PBEsol, with the dilute limit by another method and program, which they needn't match exactly. In hosts with ample carriers, about 530 defects with no spin gave a median of 0.99 times that limit, with four fifths between 0.78 and 1.22 times, and all between 0.3 and 2.5. Another 70 weak scatterers, whose limit is under 5 µΩ·cm, gave 0.8 to 2.3 times, and 34 that were run with spin 0.2 to 1.9. In semimetals and other hosts with few carriers, 46 gave 0.1 to 3.3 times. That leaves out the cases that we call unresolved and ten whose guests lay in another place, and no larger amount was compared. The functionals share these errors, so their spread is no bound on them. This method narrowly passed its lab check on crystals. r²SCAN (or PBEsol, for three with moments) was off by a factor of 1.32 on average, where our limit for passing is 1.35, against the measured residual resistivities of 21 crystals with 2 to 26% of vacancies or solutes. It gave 0.6 to 1.3 times the measured value, but 3.5 times for one nitride whose perfect crystal is unstable. It put in the right order all ten pairs that differ only in amount, and whose measured values differ by over 20%. None had interstitials or exchanged atoms, and none was of NiAl, TiN, Ru, Mo, Rh or Ir."], "members": [{"member": "TaC (rock salt), with 12.0 for each 100 of all its sites, which is 24% of its C sites", "note": "In the relaxation up to 11% of a cell's atoms on sites moved by over 0.6 Å, so the lattice has partly rebuilt itself, and the name says only how it began.", "r²SCAN": 150.0, "PBEsol": 150.0, "LDA": 149.0}, {"member": "WC (WC type), with 11.8 for each 100 of all its sites, which is 24% of its C sites", "note": "In the relaxation up to 15 of a cell's atoms on sites moved by over 0.6 Å, so many of its defects may have changed their form, and the name says only how they began.", "r²SCAN": 263.0, "PBEsol": 258.0, "LDA": 254.0}], "agreement": {"margin": 2.0, "all methods": {"on_each_member's_sign": {"agree": 2, "disagree": 0}, "on_each_pair's_order": {"agree": 1, "disagree": 0}}, "PBEsol against r²SCAN": {"on_each_member's_sign": {"agree": 2, "disagree": 0}, "on_each_pair's_order": {"agree": 1, "disagree": 0}, "mean_difference": -2.5, "mean_absolute_difference_as_percent_of_the_mean_size": 1.2, "mean_absolute_difference_in_changes_between_members_as_percent_of_their_mean_size": 4.4}, "LDA against r²SCAN": {"on_each_member's_sign": {"agree": 2, "disagree": 0}, "on_each_pair's_order": {"agree": 1, "disagree": 0}, "mean_difference": -5.0, "mean_absolute_difference_as_percent_of_the_mean_size": 2.4, "mean_absolute_difference_in_changes_between_members_as_percent_of_their_mean_size": 7.1}}}]}